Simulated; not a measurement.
{"formula": "Li2NbO2N", "space_group": "C2/c", "property": "relaxed structure and formation energy", "method": {"name": "r²SCAN", "program": "dft", "known_error": "On oxides and halides in our tests, it missed measured formation enthalpies by 0.07 eV per atom and volumes by 1% on average. Its competing phases and elements may have used any of our builds. Put on one zero, their energies agreed within 0.13 meV per atom in nine of ten, but about one magnetic run in fifty ended in another state."}, "notes": ["A learned potential took the relaxation's first steps, and DFT finished it. No distortion of lower symmetry was looked for, except any that an order of spins or orbitals brings, so the crystal may be unstable against one.", "The hull is built from a list of measured and predicted phases of these elements, in the same method. Most of those were relaxed by a learned potential and then loosely by DFT, which in a few left the potential's cell as it was.", "In our tests the cohesive energies of 22 transition metals missed by 0.4 eV per atom on average, and a compound carries its elements' errors in proportion.", "A label such as Li1 counts that element's sites, in the structure's order.", "The formation energy is relative to bcc Li, bcc Nb, O₂ molecules and N₂ molecules.", "Our list of phases has no other structure of this formula, so none was compared.", "The gap in r²SCAN is typically 20 to 30% too narrow, by our tests."], "values": {"formation_energy_eV_per_atom": -2.114, "energy_above_hull_meV_per_atom": 18, "cohesive_energy_eV_per_atom": 5.46, "band_gap_eV": 1.59, "gap_is_direct": true, "least_direct_gap_eV": 1.59, "density_g_per_cm3": 4.39, "volume_Å3_per_atom": 9.63, "magnetic_order": "none", "dimensions_of_bonding": 3, "is_polar": false, "nearest_neighbours_Å": {"Nb–N": 1.95, "Nb–O": 1.99, "Li–O": 2.01}, "neighbours": {"Li1": "4 O (2 at 2.16 and 2 at 2.19 Å) and 2 N at 2.17 Å [LiO₄N₂ octahedron, angles 84 to 98°]", "Li2": "4 O (2 at 2.01 and 2 at 2.38 Å) and 2 N at 2.19 Å [LiO₄N₂ octahedron, uneven bonds, angles 83 to 99°]", "Nb": "2 N at 1.95 Å and 4 O (2 at 1.99 and 2 at 2.20 Å) [NbN₂O₄ octahedron, uneven bonds, angles 79 to 98°]", "O": "2 Nb at 1.99 and 2.20 Å and 4 Li at 2.01 to 2.38 Å", "N": "2 Nb at 1.95 Å (180° apart) and 4 Li (2 at 2.17 and 2 at 2.19 Å)"}, "shortest_distances_of_other_pairs_Å": {"Li–Li": 2.83, "Li–Nb": 2.88, "Nb–Nb": 3.24}, "lowest_mixture_of_other_formulas": [{"formula": "Li3NbO4", "space_group": "I-43m", "share_of_atoms": 0.667, "formation_energy_eV_per_atom": -2.628, "structure_is_from": "the Materials Project"}, {"formula": "LiNbN2", "space_group": "Pnma", "share_of_atoms": 0.333, "formation_energy_eV_per_atom": -1.142, "structure_is_from": "the Materials Project"}], "energy_above_that_mixture_meV_per_atom": 18}, "structure": {"cell": {"a": 5.324, "b": 8.984, "c": 5.193, "beta": 111.5}, "sites": [["Li", "4e", 0, 0.2439, 0.25], ["Li", "4e", 0, 0.9289, 0.25], ["Nb", "4e", 0, 0.608, 0.25], ["O", "8f", 0.2224, 0.4258, 0.519], ["N", "4c", 0.25, 0.25, 0]], "relaxed_in": "r²SCAN", "before_relaxation": {"source": "a calculated one, made by putting other elements into a structure from the Materials Project or the Crystallography Open Database and relaxing it with the learned potential PET-OMat", "space_group": "C2/c", "cell": {"a": 5.411, "b": 9.052, "c": 5.275, "beta": 111.98}, "sites": [["Li", "4e", 0, 0.2434, 0.25], ["Li", "4e", 0, 0.9302, 0.25], ["Nb", "4e", 0, 0.6082, 0.25], ["O", "8f", 0.2232, 0.4248, 0.5216], ["N", "4c", 0.25, 0.25, 0]]}}, "notes_on_the_results": {"notes": ["Through its 4 O and 2 N, each Li shares edges with 7 Li and 5 Nb, and corners with 4 Li (Li–O/N–Li 167 to 180°) and 2 Nb. Through its 4 O and 2 N, Nb shares edges with 10 Li and 2 Nb, and corners with 4 Li and 2 Nb (Nb–N–Nb 180°).", "No moments survive from a start with parallel spins.", "The band gap is direct, at the zone-boundary point k = (0, 1, 0). The valence bands are as high at a point near k = (0.38, 0, −0.44), to within 0.01 eV. Here k is in the reciprocal axes of the conventional cell."]}, "run_times": {"relaxation_and_ground_state": ["The learned potential PET-MAD, first guess at the structure, which DFT may not use (12 atoms): 10 s on 4 vCPUs (Intel Xeon).", "r²SCAN single point, 2 runs (12 atoms): 13 s (100 k-points, spin-polarised) and 14 s (7×7×7 k-mesh) on 4 vCPUs (Intel Xeon 6975P-C).", "r²SCAN relaxation (12 atoms, 100 k-points, 7 steps): 13 s on 4 vCPUs (Intel Xeon 6975P-C).", "r²SCAN single point with band energies (12 atoms, 100 k-points, bands at 152 k-points): 11 s on 16 vCPUs (Intel Xeon).", "r²SCAN single point with band energies, 2 runs (12 atoms, 100 k-points): 6 s (bands at 15 k-points) and 10 s (bands at 10 k-points) on 4 vCPUs.", "Together these used 7.3 vCPU-minutes."]}}